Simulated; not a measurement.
{"formula": "Pd5Au", "space_group": "Cmmm", "property": "relaxed structure and formation energy", "method": {"name": "r²SCAN", "program": "dft", "known_error": "On alloys and other crystals with few anions or none in our tests, it missed measured formation enthalpies by 0.05 eV per atom and volumes by 1.5% on average. Its competing phases and elements may have used any of our builds. Put on one zero, their energies agreed within 0.13 meV per atom in nine of ten, but about one magnetic run in fifty ended in another state."}, "notes": ["A learned potential took the relaxation's first steps, and DFT finished it. No distortion of lower symmetry was looked for, except any that an order of spins or orbitals brings, so the crystal may be unstable against one.", "The values with spin–orbit coupling rest on a further run, with no atom moved and the spins started along c. All the others leave it out.", "The hull is built from a list of measured and predicted phases of these elements, in the same method. Most of those were relaxed by a learned potential and then loosely by DFT, which in a few left the potential's cell as it was.", "In our tests the cohesive energies of 22 transition metals missed by 0.4 eV per atom on average, and a compound carries its elements' errors in proportion.", "The states at the Fermi level are averaged over about 0.1 eV.", "A label such as Pd1 counts that element's sites, in the structure's order.", "The formation energy is relative to fcc Pd (ferromagnetic in r²SCAN, unlike the real metal; the moments lower that metal by about 10 meV per Pd atom) and fcc Au.", "Our list of phases has no other structure of this formula, so none was compared."], "caution": "Some of these results are doubtful; see the notes after them.", "values": {"formation_energy_eV_per_atom": -0.032, "energy_above_hull_meV_per_atom": 5, "cohesive_energy_eV_per_atom": 4.02, "band_gap_eV": 0.0, "states_at_fermi_level_per_eV_per_atom": 1.37, "unenhanced_sommerfeld_coefficient_mJ_per_K2_per_mol_of_atoms": 3.23, "density_g_per_cm3": 13.13, "volume_Å3_per_atom": 15.37, "magnetic_order": "ferromagnetic", "kind_of_order_is_decided_in_this_method": false, "net_moment_μB_per_formula_unit": 1.27, "formation_energy_with_spin_orbit_eV_per_atom": -0.039, "band_gap_with_spin_orbit_eV": 0.0, "states_at_fermi_level_with_spin_orbit_per_eV_per_atom": 1.49, "dimensions_of_bonding": 3, "is_polar": false, "nearest_neighbours_Å": {"Pd–Pd": 2.76, "Pd–Au": 2.79}, "neighbours": {"Pd1": "4 Au at 2.79 Å and 8 Pd at 2.80 Å [cuboctahedron]", "Pd2": "10 Pd at 2.76 to 2.80 Å and 2 Au at 2.80 Å [cuboctahedron]", "Pd3": "10 Pd (4 at 2.77, 4 at 2.79 and 2 at 2.80 Å) and 2 Au at 2.80 Å [cuboctahedron]", "Au": "12 Pd (4 at 2.79 and 8 at 2.80 Å) [cuboctahedron]"}, "shortest_distances_of_other_pairs_Å": {"Au–Au": 3.95}, "lowest_mixture_of_other_formulas": [{"formula": "Pd3Au", "space_group": "Pm-3m", "share_of_atoms": 0.667, "formation_energy_eV_per_atom": -0.055, "structure_is_from": "the Materials Project"}, {"formula": "Pd", "share_of_atoms": 0.333}], "energy_above_that_mixture_meV_per_atom": 5}, "structure": {"cell": {"a": 3.95, "b": 11.816, "c": 3.952}, "sites": [["Pd", "2a", 0, 0, 0], ["Pd", "4i", 0, 0.3315, 0], ["Pd", "4j", 0, 0.1678, 0.5], ["Au", "2c", 0.5, 0, 0.5]], "relaxed_in": "r²SCAN", "before_relaxation": {"source": "a calculated one from the Alexandria database", "space_group": "Cmmm", "cell": {"a": 3.98, "b": 12.004, "c": 3.974}, "sites": [["Pd", "2a", 0, 0, 0], ["Pd", "4i", 0, 0.3315, 0], ["Pd", "4j", 0, 0.1677, 0.5], ["Au", "2c", 0.5, 0, 0.5]]}}, "notes_on_the_results": {"notes": ["The relaxed crystal is itself among the listed phases, one from Alexandria.", "The magnetic order is undecided, since the lowest states are too close to rank with confidence. DFT often gives a metal weak moments that the real one lacks, so this one's may not be real."]}, "run_times": {"relaxation_and_ground_state": ["The learned potential PET-MAD, first guess at the structure, which DFT may not use (6 atoms): 27 s on 4 vCPUs (AMD EPYC).", "r²SCAN single point, 17 runs (6 atoms): from 6 s (324 k-points, spin-polarised, light settings) to 58 s (972 k-points, spin-polarised) on 4 vCPUs, summing to 5.3 min.", "r²SCAN relaxation, 2 runs (6 atoms, 5 steps): 26 s (400 k-points, spin-polarised) and 30 s (972 k-points) on 4 vCPUs (Intel Xeon).", "r²SCAN single point, 19 runs (12 atoms, spin-polarised, light settings): from 41 s (162 k-points) to 5.3 min (200 k-points) on 4 vCPUs, summing to 43 min.", "r²SCAN single point (12 atoms, 200 k-points, spin-polarised, light settings): 39 s on 16 vCPUs (AMD EPYC).", "r²SCAN single point with band energies (6 atoms, 972 k-points, bands at 358 k-points, spin-polarised): 70 s on 4 vCPUs (Intel Xeon 6975P-C).", "r²SCAN single point with density of states (6 atoms, 288 k-points, 2,304-point k-mesh for the density of states, spin-polarised): 11 s on 16 vCPUs (AMD EPYC).", "r²SCAN+SOC single point with density of states (6 atoms, 288 k-points, 2,304-point k-mesh for the density of states): 21 s on 16 vCPUs (AMD EPYC).", "Together these used 3.7 vCPU-hours."]}}